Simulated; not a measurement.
{"formula": "LaIr2Si2", "space_group": "P4/nmm", "property": "optical response and colour of a metal", "method": {"name": "r²SCAN", "program": "dft", "known_error": "In our tests on 21 metals, its reflectance near 633 nm missed the measured one by 4 percentage points in the median, but by 19 to 28 in copper, TiN and AuAl₂, and in an earlier test by 38 in VN."}, "notes": ["The spectrum is that of independent particles, without local fields or spin–orbit coupling. The free electrons' damping isn't calculated, but taken as 0.1 eV. The transitions between bands are smeared by 0.1 eV, and their lifetimes, which would smooth peaks and dips, are left out.", "A reflectance is a flat surface's at normal incidence, and the colour is that of its mirror reflection in daylight. They and ε are means over polarisations. The film is free-standing and has that mean ε, and the sunlight is AM1.5G. The sphere is far smaller than the wavelength, and a value for a range is a mean over photon energy.", "r²SCAN misplaces the f levels of La, so the transitions from or to them are unreliable.", "The lowest plasmon is taken as the first energy at which ε₁ rises through zero with an ε₂ under 2, or under 5 if that zero is sharp. The strongest peak of energy loss can lie far higher. Over 8 eV ε₁ often grazes zero, so the plasmon can be many eV wide, and another zero could have counted. Its energy hasn't been tested against measurement.", "The remaining notes are on the crystal's structure and ground state.", "A real form can lie above another if it is made at high pressure or temperature. DFT can also misrank two forms, as r²SCAN puts rutile above anatase, and hcp Co above bcc."], "structure": {"origin_choice": 2, "cell": {"a": 4.202, "c": 9.97}, "sites": [["La", "2c", 0.25, 0.25, 0.2565], ["Ir", "2a", 0.75, 0.25, 0], ["Ir", "2c", 0.25, 0.25, 0.6263], ["Si", "2b", 0.75, 0.25, 0.5], ["Si", "2c", 0.25, 0.25, 0.873]], "relaxed_in": "r²SCAN", "starting_structure": "a calculated one from the Materials Project"}, "values": {"unscreened_plasma_energy_of_free_electrons_eV": 3.95, "least_unscreened_plasma_energy_over_polarisations_eV": 2.12, "polarisation_of_plasmon_and_onset": "across c", "lowest_plasmon_eV": 16.49, "interband_onset_eV": null, "reflectance_percent": {"450 nm": 41, "550 nm": 48, "633 nm": 48, "650 nm": 48}, "permittivity_at_633_nm": {"ε1": 1.7, "ε2": 14}, "interband_ε2": {"0.5 eV": 36, "0.75 eV": 27, "1 eV": 36, "1.25 eV": 26, "1.5 eV": 26, "2 eV": 14, "3 eV": 12, "5 eV": 8.6}, "colour_CIELAB": {"L*": 75, "a*": -2, "b*": 7, "C*": 7}, "sunlight_absorbed_by_an_opaque_piece_percent": 46, "daylight_through_a_10_nm_film_percent": 30, "width_of_hyperbolic_range_eV": 0.0, "absorption_of_a_small_sphere_in_water_um2_per_um3": {"400 to 700 nm": 17, "700 to 1350 nm": 5.8}, "mean_interband_ε2_from_800_to_2500_nm": 30}, "ground_state": {"method": "r²SCAN", "program": "dft", "energy_above_hull_meV_per_atom": 22, "magnetic_order": "none"}, "notes_on_the_results": {"notes": ["The free electrons' plasma energy is 3.95 eV (4.6 across c and 2.1 along c). The plasmon is given for light polarised across c, where the crystal conducts best. That polarisation's ε₁ first rises through zero at 1.31 eV, but with an ε₂ of 20 that is too damped to count as a plasmon. The lowest zero that is sharp, or has little loss, is the plasmon at 16.49 eV.", "Up to 8 eV, the mean ε₂ of the transitions between bands has a local peak of 36 at 1.0 eV. For light polarised across c, the ε₂ of the transitions between bands is already over 1 at 0.3 eV, the lowest energy that is looked at, so no onset is given. A clear window, in which it stays under 1 just above the plasmon, is looked for only where the plasmon lies under 5 eV.", "At 633 nm, by axis, ε is 5.0 + 14i across c and −4.8 + 14i along c. Depending on the polarisation, it reflects 44% across c and 56% along c, a contrast of 12 points.", "The absorption of a small sphere of it in water has no strong, clear peak between 0.5 and 5 eV, but rises to 41 μm² per μm³ by 5 eV. The sphere's plasmon needs ε₁ near −3.5 and a small ε₂.", "From 1.40 eV to 2.28 eV, ε₁ is negative for one polarisation and positive for another, and that is the widest of several such stretches. But to count as hyperbolic it has to be larger in size than ε₂ in both, and no such range is 0.05 eV wide. Within that stretch it comes nearest at 1.96 eV, where ε is 5.0 + 14i across c and −4.8 + 14i along c.", "The remaining notes are on the crystal's structure and ground state.", "The crystal lies 22 meV per atom above another structure of this formula, a measured one (COD 1539359) in space group I4/mmm."]}, "run_times": {"this_property": ["r²SCAN single point with independent-particle optics (10 atoms, 300 k-points, 97 empty bands): 59 min on 4 vCPUs (Intel Xeon)."]}}